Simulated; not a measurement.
{"formula": "NdOs4Sb12", "space_group": "Im-3", "property": "phonon spectrum", "method": {"name": "harmonic phonons by finite displacements in r²SCAN", "program": "Our DFT code for the forces and phonopy 4.13 for the interpolation, with our own scripts for the force constants and sums", "known_error": "In our tests of r²SCAN, 11 of 136 crystals with a measured structure had an imaginary mode, and in 7 crystals whose lowest mode was at 20i to 73i cm⁻¹, VASP's lay within 9 cm⁻¹ of it."}, "notes": ["The force constants are from frozen waves at 3 distinct wavevectors, on a superlattice that is at least 16 Å across. The softest waves were calculated again with more k-points.", "The electrons are smeared by 0.15 eV, which weakens any anomaly that comes from the Fermi surface.", "The zone's boundary is listed only where a wave doubles the cell.", "In a metal an imaginary mode can depend on the functional: in our test on a compound without moments, one of about 70i cm⁻¹ in r²SCAN was a real 75 in PBEsol.", "The k-points can move a metal's low modes far: in our tests a denser mesh raised one by half in one metal, and made a large imaginary one real in another.", "The dispersion's lines are in the reciprocal axes of the conventional cell, and run from Γ up to the wave that doubles the primitive cell. A point with * is interpolated, which is least sure for the lowest branches, and can make a real mode imaginary.", "A negative frequency is an imaginary one.", "Our tests of these vibrations against measurement had no crystal with a partly filled 4f shell in the core.", "The values leave out spin–orbit coupling.", "The remaining notes are on the crystal's structure and ground state.", "Nd is calculated as trivalent, with its 4f electrons held in the core, so their moment and levels are left out. Its PAW file is pslibrary's, regenerated with an added f projector that was set by agreement with VASP.", "The ground state's values with spin–orbit coupling are our DFT code's without it, plus the changes that VASP finds in r²SCAN, since our DFT code can't add it with our PAW files that hold 4f electrons in the core."], "caution": "Some of these results are doubtful; see the notes after them.", "structure": {"cell": {"a": 9.362}, "sites": [["Nd", "2a", 0, 0, 0], ["Os", "8c", 0.25, 0.25, 0.25], ["Sb", "24g", 0, 0.1565, 0.3396]], "relaxed_in": "r²SCAN", "starting_structure": "a calculated one from the Materials Project"}, "values": {"has_imaginary_modes": true, "most_imaginary_frequency_cm-1": -23, "most_imaginary_at": "Γ", "highest_frequency_cm-1": 221, "optical_frequencies_at_gamma_cm-1": [-23, -23, -23, 71, 89, 89, 89, 95, 95, 95, 110, 110, 112, 112, 112, 116, 116, 116, 124, 124, 135, 135, 135, 141, 141, 141, 143, 166, 166, 168, 168, 168, 171, 171, 171, 172, 175, 175, 175, 189, 202, 202, 202, 203, 203, 203, 206, 206], "frequencies_at_zone_boundary_cm-1": {"N": [-22, 22, 33, 57, 57, 66, 72, 78, 86, 87, 93, 93, 99, 99, 101, 108, 112, 112, 113, 116, 121, 124, 127, 129, 136, 138, 139, 139, 143, 146, 153, 155, 156, 166, 167, 170, 172, 174, 176, 180, 186, 187, 192, 198, 198, 202, 202, 204, 205, 210, 212], "H": [10, 10, 10, 55, 55, 55, 70, 70, 70, 95, 95, 95, 100, 100, 100, 108, 108, 108, 112, 112, 121, 121, 121, 124, 140, 140, 140, 141, 141, 144, 160, 160, 160, 162, 162, 162, 176, 176, 177, 180, 180, 188, 188, 188, 196, 196, 196, 207, 207, 207, 221]}, "dispersion_cm-1": {"(ζ, 0, 0)": {"ζ = 0": [-23, -23, -23, 0, 0, 0, 71, 89, 89, 89, 95, 95, 95, 110, 110, 112, 112, 112, 116, 116, 116, 124, 124, 135, 135, 135, 141, 141, 141, 143, 166, 166, 168, 168, 168, 171, 171, 171, 172, 175, 175, 175, 189, 202, 202, 202, 203, 203, 203, 206, 206], "ζ = 1/4*": [-23, -22, 13, 21, 21, 44, 70, 86, 87, 88, 93, 95, 97, 101, 108, 111, 111, 112, 116, 118, 124, 127, 129, 130, 135, 135, 138, 140, 142, 143, 162, 163, 163, 166, 171, 171, 172, 172, 173, 175, 177, 180, 188, 200, 201, 202, 203, 204, 206, 207, 209], "ζ = 1/2*": [-20, -19, 32, 39, 41, 64, 79, 79, 84, 86, 87, 95, 99, 99, 103, 106, 111, 114, 115, 116, 119, 120, 127, 131, 137, 139, 139, 140, 142, 146, 155, 159, 160, 164, 167, 169, 173, 174, 175, 176, 183, 186, 186, 198, 199, 200, 201, 204, 206, 208, 215], "ζ = 1": [10, 10, 10, 55, 55, 55, 70, 70, 70, 95, 95, 95, 100, 100, 100, 108, 108, 108, 112, 112, 121, 121, 121, 124, 140, 140, 140, 141, 141, 144, 160, 160, 160, 162, 162, 162, 176, 176, 177, 180, 180, 188, 188, 188, 196, 196, 196, 207, 207, 207, 221]}, "(ζ, ζ, 0)": {"ζ = 0": [-23, -23, -23, 0, 0, 0, 71, 89, 89, 89, 95, 95, 95, 110, 110, 112, 112, 112, 116, 116, 116, 124, 124, 135, 135, 135, 141, 141, 141, 143, 166, 166, 168, 168, 168, 171, 171, 171, 172, 175, 175, 175, 189, 202, 202, 202, 203, 203, 203, 206, 206], "ζ = 1/4*": [-22, -4, 17, 30, 38, 56, 69, 84, 84, 87, 93, 95, 96, 101, 107, 107, 109, 112, 117, 123, 126, 127, 129, 131, 132, 134, 137, 138, 140, 144, 159, 160, 160, 167, 170, 170, 172, 174, 174, 176, 181, 184, 188, 199, 199, 203, 204, 204, 206, 208, 210], "ζ = 1/2": [-22, 22, 33, 57, 57, 66, 72, 78, 86, 87, 93, 93, 99, 99, 101, 108, 112, 112, 113, 116, 121, 124, 127, 129, 136, 138, 139, 139, 143, 146, 153, 155, 156, 166, 167, 170, 172, 174, 176, 180, 186, 187, 192, 198, 198, 202, 202, 204, 205, 210, 212]}, "(ζ, ζ, ζ)": {"ζ = 0": [-23, -23, -23, 0, 0, 0, 71, 89, 89, 89, 95, 95, 95, 110, 110, 112, 112, 112, 116, 116, 116, 124, 124, 135, 135, 135, 141, 141, 141, 143, 166, 166, 168, 168, 168, 171, 171, 171, 172, 175, 175, 175, 189, 202, 202, 202, 203, 203, 203, 206, 206], "ζ = 1/2*": [25, 25, 25, 67, 67, 75, 75, 75, 85, 85, 85, 96, 96, 96, 101, 114, 114, 114, 115, 121, 121, 121, 128, 128, 134, 134, 134, 142, 142, 142, 153, 153, 153, 167, 167, 171, 174, 174, 174, 187, 187, 187, 198, 198, 198, 199, 199, 206, 209, 209, 209], "ζ = 1": [10, 10, 10, 55, 55, 55, 70, 70, 70, 95, 95, 95, 100, 100, 100, 108, 108, 108, 112, 112, 121, 121, 121, 124, 140, 140, 140, 141, 141, 144, 160, 160, 160, 162, 162, 162, 176, 176, 177, 180, 180, 188, 188, 188, 196, 196, 196, 207, 207, 207, 221]}}, "density_of_states": {"bin_width_cm-1": 20, "percent_of_modes": [2, 3, 3, 6, 11, 13, 14, 11, 14, 11, 11, 0], "percent_imaginary": 2.2}, "mean_frequency_cm-1": null, "zero_point_energy_meV_per_atom": null, "vibrational_entropy_J_per_K_mol_atoms": null, "isochoric_heat_capacity_J_per_K_mol_atoms": null}, "ground_state": {"method": "r²SCAN", "program": "our DFT code", "energy_above_hull_meV_per_atom": 0, "magnetic_order_without_4f_moments": "none"}, "notes_on_the_results": {"notes": ["There are imaginary modes at 2 of the 3 wavevectors that were calculated. The lowest calculated mode is 23i cm⁻¹ at Γ. It has 81% of its kinetic energy on Nd and 11% on Sb. Nd moves furthest. So the crystal, as calculated, would probably distort at 0 K, unless zero-point motion prevents it. Heat can make such a structure stable, which harmonic phonons can't show.", "The sums over the modes don't count as values, since they need every mode to be real. With every imaginary mode, which is 2.2% of all, taken as a real one of the same size, the sums over the zone give a mean frequency of 133 cm⁻¹, a zero-point energy of 24.8 meV per atom, and at 298 K an entropy of 39.8 and a heat capacity of 24.0 J/(K·mol of atoms).", "The remaining notes are on the crystal's structure and ground state.", "The ground state's Fermi level lies about 0.6 eV below a gap of about 0.4 eV, with 1 hole between them for every 17 atoms."]}, "run_times": {"this_property": ["Our DFT code, r²SCAN single point (17 atoms, 6×6×6 k-mesh): 38 s on 4 vCPUs (Intel Xeon).", "Our DFT code, r²SCAN single point, 49 runs: from 26 s (17 atoms, 8×8×8 k-mesh) to 20 min (34 atoms, 256 k-points) on 16 vCPUs, summing to 5.3 h.", "phonopy, phonon spectrum and thermal properties from given force constants (17 atoms): 1 s on 4 vCPUs (Intel Xeon).", "phonopy, phonon density of states from given force constants (17 atoms): 1 s on 4 vCPUs (Intel Xeon).", "phonopy, phonon dispersion from given force constants (17 atoms): 1 s on 4 vCPUs (Intel Xeon).", "Together these used 85 vCPU-hours."]}}